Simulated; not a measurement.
{"film": "amorphous In–Ga–Zn oxide (In:Ga:Zn = 1:1:4)", "defect": "one added H", "method": "Plane-wave PAW DFT in VASP 6.6.1, with the potentials In_d, Ga_d_GW, Zn, O and H, at 450 eV, in a periodic amorphous cell of about 72 metal atoms, made self-consistent at the one k-point (¼, ¼, ¼). Each run begins with a rough one in PBEsol, which in a charged cell gives a BRMIX warning, as it starts from neutral atoms. Every run is a single point at a structure that r²SCAN relaxed in our DFT code, in a cell that a learned potential had quenched. A defect's structure is a minimum from a search about one site. It needn't be the lowest there, nor its charge the stable one. The cell has one defect for about 100 O, and a uniform background cancels any charge. Its O are matched to the perfect film's by the least movement, which also names any vacant site, and a distance from the defect is from the nearest of that site and its H. r²SCAN and LAK are meta-GGAs, and HSE06 is a screened hybrid. A shift is a core electron's binding energy, as XPS sees it, less its element's mean in the perfect cell. An initial-state shift has no hole, and is that of the depth of r²SCAN's 1s level, for the metals too. A shift with the hole comes from the cost in total energy of taking an electron from one atom's O 1s, In 3d, Ga 2p or Zn 2p shell and out of the cell, while the valence electrons relax, without spin, and the atoms and the other core electrons are held. That cost less the 1s level's depth is set against its mean over eight O, or two atoms of that metal, drawn at random from the perfect cell, and the difference is added to the initial-state shift. A defect's cell is aligned with the perfect one on the levels of the half of the atoms that lie furthest from the defect. The atoms described are any hydroxyl's O, the nearest metal to any H on metal and, where electrons are trapped, the nearby metal or pair of metals whose spheres gain most s electrons in r²SCAN. Beside an H, those must also match the metals that hold the electrons in our DFT code. If that leaves no O or no metal, the most changed one is added, which is that within 4 Å whose 1s level the defect moves most, up or down. In, Ga and Zn count as bonded to O within 2.65, 2.35 and 2.5 Å, and to H within 2.45, 2.2 and 2.25, and H to O within 1.3.", "film's_making": "The film is modelled by 6 cubic, periodic and stoichiometric cells of 156 atoms, with no surface and no hydrogen of their own. A learned potential cooled each from a melt, at 10 K/ps from 1,900 to 700 K, at no pressure. 2 more of this film's cells were dropped for beginning to crystallise. r²SCAN relaxed the cells to zero pressure, though a cube keeps a shear stress of about 1 GPa, and aged them: it put a vacancy (neutral, and +2) or a proton at each O, or a hydride beside each metal atom, relaxed, undid that and relaxed again, and kept any form that was over 0.04 eV lower with no O–O or metal–metal bond. A wider search can still find lower ones. A sputtered or ALD film isn't made so, and its structure may differ.", "known_errors": "An initial-state shift can have the wrong sign beside a defect: in our first 450 or so defects, r²SCAN's hole added 0.4 to 1.0 eV at a hydroxyl, and took 0.3 to 1.0 eV from a metal with trapped electrons, 0.2 ± 0.1 from a hydride's metal and 0.1 ± 0.2 from an O beside a vacancy. Beside a charged defect that was alone, with no free carriers, the shifts would be roughly 0.2 eV higher for each positive charge and lower for each negative one, which can be 100% of them, and that isn't added. The few drawn atoms leave the zero of the shifts with a hole unsure by about 0.04 eV, or 8% of a shift of 0.5 eV. In five defects' cells, a cutoff of 600 eV or four k-points moved r²SCAN's shifts by at most 0.01 eV, or 2% of their mean size. Between gases, such shifts were within about 5% of those of PySCF with all electrons, though each metal had only two or three gases. No larger cell was tried, and no second code has repeated a film.", "lab_check": "Against hydroxyls' measured O 1s shifts in eight crystalline hydroxides and oxyhydroxides, r²SCAN's were 14% (0.16 eV) off on average, mostly too small, which passes our bar of 25%. LAK's and HSE06's were 12% off. In amorphous InGaZnO₄, ZnGa₂O₄ and ZnAl₂O₄, seven separations of O 1s from a metal's line, less the same in that metal's own oxide, were 92% (0.23 eV) off in r²SCAN, which misses that bar, though the sources themselves scatter by 0.1 to 0.3 eV. The shifts of metal–metal bonds in GaSe and InSe had the right sign and were 33% too small, but are too few for a test. No shift at a vacancy or a hydride was checked.", "series": "XPS shifts: added H atoms in amorphous In–Ga–Zn oxide (In:Ga:Zn = 1:1:4)", "cell": {"name": "cell 2, site 110, from a search of the whole cell", "atoms_with_no_defect": "In12 Ga12 Zn48 O84", "side_Å": 12.43, "film's_density_g/cm³": 5.7}, "charge": "−1", "hydrogen_is": "a hydroxyl", "atoms_within_4_Å_of_the_defect_or_described_below,_by_their_numbers_in_this_cell,_xyz_in_Å": "H 156: 0.00 0.00 0.00; O 83: -0.20 0.82 -0.54; O 101: 0.51 -1.37 0.63; Zn 27: 2.23 -0.30 0.67; Zn 41: -2.24 0.88 -0.64; Zn 63: -0.36 0.12 -2.50; Zn 68: 0.51 2.53 0.33; O 131: -2.46 -1.14 -0.62; Ga 21: 0.09 -2.86 -0.32; O 110: 2.09 1.71 1.12; Zn 60: 0.49 -1.23 2.63; O 102: -2.45 1.71 1.16; O 118: -0.02 0.65 3.15; Ga 19: -2.43 -1.89 1.05; Ga 14: -1.79 0.87 2.61; O 151: -1.97 -0.98 2.53; O 86: -1.50 1.67 -2.67; O 149: 3.30 -0.88 -0.74; O 81: -0.81 -2.82 -1.91; O 75: 1.46 0.15 -3.22; O 116: 2.40 -0.63 2.61; Zn 38: 2.57 -1.24 -2.41; Zn 66: 1.83 1.29 3.03; O 104: -1.36 -3.48 0.89; Zn 36: 0.04 2.98 -2.69; Zn 26: 2.18 1.90 -3.69", "about_this_form": ["Unlike most, this form came from a search of the whole cell, and its H lies within 3.5 Å of the site.", "In r²SCAN this form's highest filled level lies over the conduction edge or within 0.3 eV of it, so in a larger cell the band may take its electrons.", "Its H is bonded as at charge +1, and metals nearby trap the two further electrons. Except in Ga-rich films with no In, such forms nearly always lie over their site's form at +1 in HSE06, even with the Fermi level at the conduction edge.", "The film doesn't go back once this defect is undone, so its changes include a lasting rearrangement."], "atoms": [{"line": "O 1s of atom 83", "is": "a hydroxyl's O", "neighbours_(and_how_many_O_each_metal_has)": "Zn at 2.04 Å (5 O), Zn at 2.04 Å (4 O), Zn at 2.09 Å (4 O); H at 1.002 Å", "from_the_defect_Å": 1.0, "in_the_perfect_film": "Zn at 1.91 Å (4 O), Zn at 1.92 Å (4 O), Zn at 1.94 Å (4 O)", "moved_from_there_Å": 2.03, "initial-state_shift_in_r²SCAN_eV": 0.55, "of_which_the_change_from_the_perfect_film_eV": 0.84, "shift_with_the_hole_eV": {"r²SCAN": 1.01, "LAK": 1.12, "HSE06": 1.02}}, {"line": "Zn 2p of atom 36", "is": "a metal with a share of the trapped electrons", "neighbours": "O at 2.01, 2.02 and 2.03 Å; nearest metal Zn at 2.59 Å", "from_the_defect_Å": 4.01, "in_the_perfect_film": "O at 1.94, 2.01, 2.04 and 2.06 Å; nearest metal Zn at 2.92 Å", "moved_from_there_Å": 0.27, "s_electrons_gained_in_r²SCAN": 0.08, "initial-state_shift_in_r²SCAN_eV": 0.74, "of_which_the_change_from_the_perfect_film_eV": 0.57, "shift_with_the_hole_eV": {"r²SCAN": -0.1, "LAK": -0.15, "HSE06": -0.21}}, {"line": "Zn 2p of atom 26", "is": "a metal with a share of the trapped electrons", "neighbours": "O at 1.95, 2.00 and 2.09 Å; nearest metal Zn at 2.59 Å", "from_the_defect_Å": 4.69, "in_the_perfect_film": "O at 1.91, 1.94, 1.97 and 2.03 Å; nearest metal Zn at 2.63 Å", "moved_from_there_Å": 0.49, "s_electrons_gained_in_r²SCAN": 0.07, "initial-state_shift_in_r²SCAN_eV": 0.76, "of_which_the_change_from_the_perfect_film_eV": 0.65, "shift_with_the_hole_eV": {"r²SCAN": -0.21, "LAK": -0.29, "HSE06": -0.34}}], "other_atoms_within_4_Å": {"columns": "the atom (and its neighbours), its distance from the defect in Å, its initial-state shift in r²SCAN, and the change in that from the perfect film, in eV", "rows": ["O 101 (GaZn2) 1.59 -0.02 0.13", "Zn 27 (4 O) 2.35 -0.10 0.07", "Zn 41 (5 O, was 4 O) 2.49 -0.06 0.05", "Zn 63 (4 O) 2.53 0.39 0.04", "Zn 68 (4 O) 2.60 0.36 0.09", "O 131 (Ga2Zn) 2.78 -0.06 -0.07", "Ga 21 (4 O) 2.88 0.05 -0.10", "O 110 (Zn4) 2.92 0.17 -0.09", "Zn 60 (5 O, was 4 O) 2.94 -0.30 -0.10", "O 102 (InGaZn, was InGaZn2) 3.20 -0.24 -0.62", "O 118 (GaZn3) 3.22 -0.16 -0.14", "Ga 19 (4 O) 3.26 0.24 0.03", "Ga 14 (4 O) 3.28 -0.38 -0.06", "O 151 (Ga2Zn2, was Ga2Zn) 3.35 0.06 0.00", "O 86 (InZn3) 3.49 -0.35 -0.12", "O 149 (Zn3) 3.49 -0.52 -0.04", "O 81 (Ga2Zn2) 3.50 0.11 -0.45", "O 75 (Zn4) 3.53 0.08 0.17", "O 116 (Zn4) 3.61 -0.39 -0.05", "Zn 38 (4 O) 3.73 -0.14 -0.02", "Zn 66 (4 O) 3.76 -0.14 -0.12", "O 104 (Ga2Zn2) 3.85 1.08 -0.02"]}, "initial-state_shifts_in_r²SCAN_of_the_cell's_83_O_other_than_a_hydroxyl's": {"mean_change_from_the_perfect_film_of_the_12_within_4_Å_eV": -0.11, "greatest_eV": {"here": 1.3, "at_the_same_sites_in_the_perfect_film": 1.3}, "number_over_+0.8_eV": {"here": 3, "at_the_same_sites_in_the_perfect_film": 3}}, "rough_addition_to_the_shifts_beside_the_defect_if_it_were_alone,_with_no_background_or_free_carriers,_as_a_point_charge_in_the_film's_calculated_static_permittivity_eV": -0.23, "mean_seconds_for_one_hole_on_16_vCPUs,_with_the_last_two_starting_from_r²SCAN's_orbitals": {"the start in PBEsol": 219, "r²SCAN": 352, "LAK": 378, "HSE06": 2352}, "run_times": ["r²SCAN ground state, with core levels and field gradients, in VASP, 2 runs (156 to 157 atoms): 633 to 663 s each on 16 vCPUs (AMD EPYC).", "single points with a core hole in r²SCAN, then LAK, then HSE06, in VASP, 3 runs (157 atoms): 3,228 to 3,405 s each on 16 vCPUs (AMD EPYC, Intel Xeon).", "LAK ground state, with core levels and field gradients, in VASP (157 atoms): 574 s on 16 vCPUs (Intel Xeon).", "HSE06 ground state, with core levels and field gradients, in VASP (157 atoms): 3,036 s on 16 vCPUs (AMD EPYC)."]}